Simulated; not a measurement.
{"formula": "KTaO3", "space_group": "Pm-3m", "property": "relaxed structure and ground state", "method": {"name": "r²SCAN0", "program": "dft", "in_general": "The crystal is relaxed with density functional theory in a plane-wave PAW code, using r²SCAN0, a hybrid of r²SCAN with a quarter of exact exchange, with spin. DFT starts from a learned potential's guess (PET-MAD or PET-OMat) where that lies near the starting structure, and from the starting structure too where the guess goes far. A few collinear magnetic orders are tried wherever a moment survives, and the relaxation keeps the starting symmetry unless such an order lowers it. All this is at 0 K, for perfectly ordered crystals, without zero-point energy, spin–orbit coupling, a Hubbard U or long-range dispersion forces. Here r²SCAN relaxes each crystal first and searches its magnetic orders. r²SCAN0 then relaxes it again on a coarser k-mesh, and its energy is corrected to the usual mesh by the change that r²SCAN shows between the two. In HSE06, where we tested it, that leaves an error of about 2 meV per atom in an insulator, and up to 20 in a metal. Where both functionals give a crystal no moments and a gap of over 0.15 eV, and r²SCAN shows that the coarser mesh displaces its structure, that is corrected in the same way."}, "structure": {"cell": {"a": 3.968}, "sites": [["K", "1a", 0, 0, 0], ["Ta", "1b", 0.5, 0.5, 0.5], ["O", "3c", 0, 0.5, 0.5]], "relaxed_in": "r²SCAN0", "starting_structure": "a measured one from the Crystallography Open Database", "before_relaxation": {"space_group": "Pm-3m", "cell": {"a": 3.988}, "sites": [["K", "1a", 0, 0, 0], ["Ta", "1b", 0.5, 0.5, 0.5], ["O", "3c", 0, 0.5, 0.5]]}}, "values": {"volume_Å3_per_atom": 12.49, "density_g_per_cm3": 7.13, "formation_energy_eV_per_atom": -2.945, "band_gap_eV": 4.69, "least_direct_gap_eV": 5.33, "magnetic_order": "none"}, "measured": ["Measured at 298 K: a = 3.988 Å (Zhurova et al., Acta Crystallographica B, 2000; COD 2102087). The relaxed volume is 1.5% smaller."], "notes_on_the_results": {"notes": ["Relaxed KTaO₃: space group Pm-3m, 5 atoms in the primitive cell, 12.49 Å³ per atom, 7.13 g/cm³", "Neighbours: K has 12 O at 2.81 Å [KO₁₂ cuboctahedron]. Ta has 6 O at 1.98 Å [TaO₆ octahedron]. O has 2 Ta at 1.98 Å (180° apart) and 4 K at 2.81 Å. The shortest K–Ta distance is 3.44 Å, K–K 3.97 Å and Ta–Ta 3.97 Å.", "Formation energy: −2.945 eV per atom, from bcc K (space group Im-3m), bcc Ta (space group Im-3m) and O₂ molecules.", "Magnetism: no moments.", "r²SCAN had relaxed the crystal to 12.71 Å³ per atom.", "Band gap (r²SCAN0): 4.69 eV, indirect, from R to Γ. The least direct gap is 5.33 eV, at Γ. On this structure r²SCAN's gap is 2.67 eV, and its least direct gap is 3.30 eV."]}, "run_times": {"this_calculation": ["r²SCAN single point, 4 runs (5 atoms): from 1 s (5×5×5 k-mesh) to 5 s (686 k-points) on 4 vCPUs, summing to 11 s.", "r²SCAN relaxation (5 atoms, 128 k-points, 4 steps): 3 s on 4 vCPUs (Intel Xeon).", "r²SCAN0 relaxation (5 atoms, 5×5×5 k-mesh, 4 steps): 13 s on 16 vCPUs (AMD EPYC).", "r²SCAN single point with band energies, 2 runs (5 atoms, 128 k-points): 1 s (bands at 44 k-points) and 2 s (bands at 4 k-points) on 4 vCPUs.", "r²SCAN0 single point (5 atoms, 128 k-points): 13 s on 16 vCPUs (Intel Xeon).", "Together these used 8.1 vCPU-minutes."]}}